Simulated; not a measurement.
{"formula": "CaAuAl3", "space_group": "I4mm", "property": "plasma frequency and Fermi velocity", "method": {"name": "r²SCAN", "program": "The DFT code and BoltzTraP2 26.3.1", "known_error": "In our tests on 28 metals, its plasma frequencies missed the measured ones by 13% in the median and were mostly too high, most of all in the magnets Fe and FeSn, at 1.7 and 2.6 times the measured."}, "notes": ["BoltzTraP2 interpolated the bands from 187 irreducible k-points. The sums over the Fermi surface are at 300 K, without spin–orbit coupling. The plasma frequency is Drude's, unscreened. All electrons are taken to have one mean free path λ, which isn't calculated. Correlations that make electrons heavier are left out."], "structure": {"cell": {"a": 4.182, "c": 11.517}, "sites": [["Ca", "2a", 0, 0, 0], ["Au", "2a", 0, 0, 0.3903], ["Al", "2a", 0, 0, 0.6095], ["Al", "4b", 0, 0.5, 0.2547]], "relaxed_in": "r²SCAN", "starting_structure": "a calculated one from the Materials Project"}, "values": {"plasma_frequency_eV": 5.54, "rms_fermi_velocity_1e5_m_per_s": 8.24, "resistivity_times_mean_free_path_1e-16_ohm_m2": 13.7, "lowest_plasma_frequency_eV": 5.52, "highest_plasma_frequency_eV": 5.56, "resistivity_times_mean_free_path_along_best_axis_1e-16_ohm_m2": 13.7, "resistivity_times_mean_free_path_along_worst_axis_1e-16_ohm_m2": 13.7}, "ground_state": {"method": "r²SCAN", "program": "dft", "energy_above_hull_meV_per_atom": 0, "magnetic_order": "none"}, "notes_on_the_results": {"notes": ["The plasma frequency is 5.52 eV in the ab plane and 5.56 along c, with a root mean square of 5.54. On their own k-mesh, these sums have 0.35 states per eV and atom at the Fermi level."]}, "run_times": {"this_property": ["r²SCAN single point with band energies, 3 runs (5 atoms, 512 k-points): from 14 s (bands at 87 k-points) to 25 s (bands at 320 k-points) on 4 vCPUs (AMD EPYC), summing to 56 s.", "BoltzTraP2, band interpolation and Boltzmann transport, 2 runs (5 atoms, 3 bands): 10 s (187 irreducible k-points) and 12 s (87 irreducible k-points) on 4 vCPUs (AMD EPYC).", "Together these used 5.2 vCPU-minutes."]}}